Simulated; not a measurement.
{"formula": "C9H9CrNO7", "space_group": "Cc", "property": "band gap", "method": {"name": "HSE06, without phonons or spin–orbit coupling, but for the values that name the coupling", "program": "dft", "known_error": ""}, "notes": ["Coordinates of k are in the reciprocal axes of the conventional cell."], "structure": {"cell": {"a": 12.717, "b": 15.052, "c": 6.683, "beta": 115.96}, "sites": [["N", "4a", -0.0022, 0.088, 0.0001], ["H", "4a", 0.0252, 0.3888, 0.7869], ["H", "4a", 0.022, 0.036, 0.1087], ["H", "4a", 0.053, 0.4111, 0.5556], ["H", "4a", 0.0864, 0.1909, 0.9245], ["H", "4a", 0.1498, 0.1569, 0.2055], ["H", "4a", 0.3374, 0.0717, 0.813], ["H", "4a", 0.3842, -0.0027, 0.0413], ["H", "4a", 0.4631, 0.439, 0.3453], ["H", "4a", 0.478, 0.187, 0.0608], ["Cr", "4a", 0.3636, 0.3342, 0.5403], ["C", "4a", 0.106, 0.1334, 0.0345], ["C", "4a", 0.1879, 0.0746, 0.9852], ["C", "4a", 0.2512, 0.2666, 0.5697], ["C", "4a", 0.2688, 0.4354, 0.4933], ["C", "4a", 0.2904, 0.3158, 0.2276], ["C", "4a", 0.3758, 0.0673, 0.9945], ["C", "4a", 0.4284, 0.3616, 0.8441], ["C", "4a", 0.4518, 0.228, 0.5957], ["C", "4a", 0.4895, 0.1168, 0.1067], ["O", "4a", 0.1591, 0.0055, 0.8811], ["O", "4a", 0.1817, 0.2217, 0.5869], ["O", "4a", 0.2078, 0.4948, 0.4707], ["O", "4a", 0.2409, 0.3073, 0.0387], ["O", "4a", 0.2941, 0.1094, 0.0641], ["O", "4a", 0.4602, 0.3803, 0.0287], ["O", "4a", 0.4997, 0.1609, 0.634]], "relaxed_in": "r²SCAN+rVV10", "starting_structure": "a measured one from the Crystallography Open Database"}, "values": {"band_gap_eV": 3.8, "gap_type": "indirect, but nearly direct", "valence_top_at": "zone-boundary point k = (0, 1, 0)", "conduction_bottom_at": "Γ", "least_direct_gap_eV": 3.81, "least_direct_gap_at": "Γ", "band_gap_with_spin_orbit_eV": 3.8}, "ground_state": {"method": "r²SCAN+rVV10", "program": "dft", "energy_above_hull_meV_per_atom": 318, "band_gap_eV": 2.85, "magnetic_order": "none"}, "notes_on_the_results": {"notes": ["Spin–orbit coupling doesn't change the gap in r²SCAN on this structure, and so is taken not to change HSE06's.", "The remaining notes are on the crystal's structure and ground state.", "Its volume ends 6% smaller than in the measured structure from which it began. The calculation leaves out thermal and zero-point expansion."]}, "run_times": {"this_property": ["HSE06 single point with band energies (54 atoms, 18 k-points, bands at 4 k-points): 69 s on 32 vCPUs (Intel Xeon).", "r²SCAN single point, 2 runs (54 atoms): 21 s (18 k-points) and 25 s (72 k-points) on 16 vCPUs (Intel Xeon).", "r²SCAN single point with band energies, 2 runs (54 atoms, 18 k-points): 22 s (bands at 18 k-points) and 42 s (bands at 60 k-points) on 16 vCPUs (Intel Xeon).", "r²SCAN+SOC single point with band energies (54 atoms, 18 k-points, with a search for the band edges over many further k-points): 4.5 min on 16 vCPUs (Intel Xeon).", "Together these used 2.3 vCPU-hours.", "Of these, the runs added for a study of the band edges with spin–orbit coupling (methods run: r²SCAN, r²SCAN+SOC) used 1.7 vCPU-hours.", "A calculation may also rest on runs that weren't added for it."]}}